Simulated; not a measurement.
{"material": "amorphous SiO₂/largely crystalline HfO₂ with an oxide layer of 75% Th and 25% Sr", "family": "dipole layers between amorphous silica and largely crystalline hafnia", "design": {"dopant": "Sr", "codopant": "Th", "share": 75}, "added_cations_1e14_per_cm2": {"Sr": 1.81, "Th": 5.44}, "method": "Learned potentials made this structure. NEP89 quenched the two films, and PET-MAD relaxed them, and then, with every mass set to 25 u, melted the middle of the stack at 5000 K, held it at 3200 K for 4.5 ps, cooled it to 1400 K in 9 ps and then to 100 K, and relaxed it. r²SCAN at 500 eV (PAW, Γ point, dipole correction) then relaxed it for up to 12 steps, towards 0.12 eV/Å. Atoms tagged 0 stayed where the potentials put them, and those tagged 2 moved as one body. The undoped stacks' and crystalline oxides' values were calculated beforehand in the DFT code, with the same PAW files. A threshold shift is the vacuum step of a blank, which is the same stack with a layer of HfO₂, less this stack's.", "check_against_measurements": "This method missed its check: for six elements, differences between mean shifts were 0.32 V off, where 0.25 was allowed and predicting no change gives 0.44. That supports a large change's direction, and not its size. The other quantities are unchecked. Measured with Sr alone, in other stacks: the most negative of five caps of unknown dose (Kirsch et al., Applied Physics Letters, 2008), whose shifts were 0.25 to 0.6 V in size (Sivasubramani et al., VLSI Symposium 2007). No measured shift was compared for Th.", "limits": "There is no silicon channel, gate metal or fixed charge, and the layer was put at the interface by hand. The potentials have no explicit long-range electrostatics. PET-MAD's energies favour large dipoles more than r²SCAN's do, so it probably exaggerates differences between layers. The slab's free faces can set its gap. The melt's height is fixed by an assumed volume for each oxide, which the added thickness mostly repeats.", "note": "This is one small glass. Its step scatters from glass to glass by 0.6 to 1.2 V, depending on the layer, so only the mean of many is a prediction. A state's shares are as the DFT code divides it among the atoms, and another division would give other shares.", "zero_of_the_shifts": "The blank only adds HfO₂ to HfO₂, which should shift nothing, yet its vacuum step lies 0.26 ± 0.05 V from that of the stack with no layer, for an unknown cause. So the zero of these shifts is unsure by about that much, and those from the blank were mostly more negative than the measured ones.", "threshold_shift_of_all_cells_V": {"mean": -0.555, "standard_error": 0.072, "cells": 128, "mean_from_the_stack_with_no_layer": -0.291}, "r2SCAN": {"vacuum_step_hafnia_less_silica_eV": 0.335, "slab_gap_eV": 3.236, "highest_filled_state_shares": {"O": 0.95, "Si": 0.0, "Hf": 0.04, "Th": 0.0, "Sr": 0.0}, "lowest_empty_state_shares": {"O": 0.58, "Si": 0.35, "Hf": 0.01, "Th": 0.06, "Sr": 0.0}, "threshold_shift_V": -2.193, "largest_force_left_eV_per_angstrom": 0.33, "dopants": {"Sr": {"effective_coordination_number": 6.98, "oxygen_bond_angstrom": 2.657, "share_of_its_oxygens_on_Si": 0.19, "share_of_its_oxygens_on_Hf": 0.81}, "Th": {"effective_coordination_number": 5.73, "oxygen_bond_angstrom": 2.338, "share_of_its_oxygens_on_Si": 0.48, "share_of_its_oxygens_on_Hf": 0.65}}, "Si_O_Si_bridges": 40, "oxygens_on_one_Si": 15, "O_O_bonds": 0}, "structure_from_the_learned_potentials": {"cell_angstrom": [10.5, 10.5, 30.0], "elements": "O O Si O Si O O O O O Si Si O O O O O O O Si O O Si O O O O O Si O O O O Si O Si O Si O O Si O O O Si O O O Si O Si Si Si Si Si O O O O O O O O O Si Si Si Si O Si O Si Hf O O O Hf Hf O O O O O O Hf Hf O O O O O O O O O O O O O O O Hf Hf O O Hf Hf O O Hf Hf O O O Hf O O Hf Hf Hf O Hf O O O O O Hf O O Hf Hf O Hf O O O O Hf Hf O O Hf Hf Th Th O O O Sr O O Sr O O O O Th O Th O Th Th O O O", "tags": "0001001101111000001110110011010100000101011001001011111111001111100000001122122121212221211112212222221121111222212211221121211222112111121211121111111111111111111111", "positions_angstrom": [[3.497, 2.172, 6.468], [4.709, 10.22, 8.795], [0.591, 2.062, 8.83], [7.522, 2.618, 9.479], [2.102, 1.363, 6.478], [1.678, 7.81, 5.371], [0.78, 1.877, 10.414], [3.143, 2.735, 10.747], [9.574, 1.588, 8.487], [8.557, 0.671, 10.829], [6.957, 4.045, 9.972], [10.032, 8.629, 13.561], [5.534, 3.779, 10.709], [1.025, 2.388, 5.813], [9.637, 4.157, 6.561], [4.038, 8.484, 6.022], [7.383, 0.137, 8.437], [5.687, 0.768, 6.628], [4.376, 6.301, 11.016], [4.271, 3.358, 9.801], [2.98, 4.295, 13.636], [10.448, 8.305, 9.103], [4.356, 10.254, 10.372], [7.899, 4.826, 10.995], [1.365, 6.654, 7.751], [8.922, 6.267, 8.182], [9.329, 10.08, 13.121], [2.249, 7.268, 9.94], [2.509, 8.99, 6.128], [4.698, 2.135, 13.62], [2.26, 10.498, 5.603], [2.784, 0.117, 10.528], [4.19, 7.248, 8.399], [8.236, 1.189, 9.305], [9.948, 6.637, 5.836], [6.011, 10.142, 7.77], [7.526, 5.428, 6.142], [3.612, 6.329, 9.588], [5.747, 3.474, 6.543], [4.799, 4.052, 15.529], [4.978, 2.168, 7.083], [8.234, 7.528, 10.517], [0.947, 6.302, 15.083], [4.911, 2.234, 8.726], [9.001, 5.64, 6.69], [1.008, 8.969, 14.087], [5.216, 6.1, 6.503], [1.629, 1.094, 8.027], [9.484, 3.59, 13.98], [0.963, 3.523, 8.19], [4.748, 7.579, 11.968], [9.166, 7.355, 9.318], [3.824, 3.244, 14.534], [2.174, 1.503, 11.173], [8.556, 0.85, 12.441], [3.604, 4.748, 9.151], [6.142, 7.451, 12.781], [1.98, 1.289, 12.731], [6.573, 4.87, 8.596], [2.074, 9.091, 7.681], [4.749, 10.044, 13.47], [5.204, 0.841, 11.246], [9.237, 2.161, 13.143], [8.068, 4.399, 14.29], [5.436, 0.881, 12.873], [6.244, 4.941, 6.989], [4.938, 7.596, 7.031], [1.471, 7.997, 8.676], [6.199, 8.6, 7.303], [1.042, 6.544, 6.152], [1.518, 5.007, 5.868], [0.704, 3.779, 6.588], [9.867, 0.576, 20.256], [4.772, 5.149, 20.958], [6.359, 6.452, 22.814], [9.859, 3.929, 22.624], [6.27, 5.718, 19.807], [8.109, 5.337, 23.106], [8.104, 9.216, 24.56], [7.965, 10.492, 20.823], [6.359, 3.928, 22.623], [5.196, 5.759, 17.981], [2.858, 6.452, 22.816], [7.048, 0.904, 13.052], [4.608, 5.338, 23.106], [1.107, 0.09, 23.092], [8.112, 6.777, 24.626], [1.218, 0.668, 21.016], [9.858, 1.209, 22.806], [0.924, 0.392, 16.11], [8.236, 6.123, 17.065], [2.378, 0.437, 18.363], [7.03, 9.242, 17.967], [4.606, 9.217, 24.564], [4.608, 6.776, 24.63], [6.928, 4.076, 18.729], [6.356, 9.18, 22.611], [4.606, 3.963, 24.575], [9.858, 6.455, 22.804], [4.606, 1.521, 24.621], [9.859, 9.183, 22.609], [6.359, 7.927, 24.197], [3.357, 6.244, 17.421], [4.541, 10.34, 20.972], [2.858, 9.178, 22.61], [7.824, 8.05, 16.441], [9.75, 4.34, 20.212], [1.045, 5.196, 21.006], [10.129, 6.34, 19.264], [1.107, 5.337, 23.105], [9.859, 7.925, 24.191], [1.109, 3.964, 24.577], [1.108, 1.521, 24.623], [4.269, 9.955, 16.02], [2.858, 7.926, 24.197], [2.857, 1.204, 22.805], [8.054, 5.205, 20.864], [5.125, 8.283, 14.78], [9.858, 2.671, 24.204], [6.358, 2.67, 24.203], [5.58, 0.617, 18.882], [2.948, 4.266, 20.519], [8.107, 3.963, 24.579], [2.839, 6.084, 19.475], [2.856, 3.928, 22.621], [6.419, 6.906, 15.451], [9.763, 8.548, 16.917], [4.606, 0.088, 23.091], [1.103, 6.776, 24.627], [6.358, 1.204, 22.808], [0.793, 9.587, 17.756], [5.904, 0.209, 16.965], [8.108, 1.521, 24.625], [3.038, 1.007, 20.156], [1.844, 2.909, 19.483], [6.207, 7.656, 19.971], [1.687, 7.621, 17.928], [1.107, 9.216, 24.563], [1.178, 7.199, 19.945], [8.108, 0.091, 23.091], [10.066, 0.711, 18.279], [0.412, 9.072, 19.715], [6.275, 9.583, 20.11], [2.858, 2.67, 24.201], [2.547, 0.12, 14.545], [8.197, 6.226, 12.708], [4.138, 2.631, 20.417], [6.877, 1.86, 16.439], [10.253, 4.69, 13.048], [6.583, 2.437, 20.497], [2.105, 4.742, 17.087], [4.703, 8.796, 10.925], [8.96, 0.82, 15.63], [9.201, 2.437, 20.333], [10.229, 7.443, 12.432], [2.837, 2.29, 15.456], [10.132, 3.152, 15.416], [6.713, 4.367, 16.542], [3.744, 7.346, 15.852], [1.75, 6.07, 13.235], [3.654, 7.621, 13.178], [1.25, 2.539, 17.309], [10.447, 5.945, 17.0], [6.802, 9.532, 15.438], [8.883, 7.891, 14.485], [10.109, 3.963, 18.208]]}, "structure_after_r2SCAN": {"cell_angstrom": [10.5, 10.5, 30.0], "elements": "O O Si O Si O O O O O Si Si O O O O O O O Si O O Si O O O O O Si O O O O Si O Si O Si O O Si O O O Si O O O Si O Si Si Si Si Si O O O O O O O O O Si Si Si Si O Si O Si Hf O O O Hf Hf O O O O O O Hf Hf O O O O O O O O O O O O O O O Hf Hf O O Hf Hf O O Hf Hf O O O Hf O O Hf Hf Hf O Hf O O O O O Hf O O Hf Hf O Hf O O O O Hf Hf O O Hf Hf Th Th O O O Sr O O Sr O O O O Th O Th O Th Th O O O", "tags": "0001001101111000001110110011010100000101011001001011111111001111100000001122122121212221211112212222221121111222212211221121211222112111121211121111111111111111111111", "positions_angstrom": [[3.497, 2.172, 6.468], [4.709, 10.22, 8.795], [0.591, 2.062, 8.83], [7.512, 2.599, 9.515], [2.102, 1.363, 6.478], [1.678, 7.81, 5.371], [0.824, 1.854, 10.407], [3.164, 2.735, 10.742], [9.574, 1.588, 8.487], [8.66, 0.555, 10.728], [6.969, 4.046, 9.974], [10.235, 8.384, 13.214], [5.536, 3.808, 10.701], [1.025, 2.388, 5.813], [9.637, 4.157, 6.561], [4.038, 8.484, 6.022], [7.383, 0.137, 8.437], [5.687, 0.768, 6.628], [4.309, 6.284, 11.022], [4.284, 3.362, 9.796], [3.171, 4.132, 13.64], [10.448, 8.305, 9.103], [4.445, 10.272, 10.376], [7.935, 4.801, 10.98], [1.365, 6.654, 7.751], [8.922, 6.267, 8.182], [9.531, 9.853, 12.895], [2.249, 7.26, 9.926], [2.509, 8.99, 6.128], [5.084, 2.193, 13.53], [2.26, 10.498, 5.603], [2.876, 0.116, 10.558], [4.19, 7.248, 8.399], [8.236, 1.189, 9.305], [9.948, 6.637, 5.836], [6.011, 10.142, 7.77], [7.526, 5.428, 6.142], [3.593, 6.319, 9.567], [5.747, 3.474, 6.543], [4.835, 3.866, 15.673], [4.978, 2.168, 7.083], [8.118, 7.603, 10.442], [1.393, 6.21, 15.02], [4.911, 2.234, 8.726], [9.001, 5.64, 6.69], [1.288, 8.611, 13.5], [5.216, 6.1, 6.503], [1.629, 1.094, 8.027], [9.694, 3.302, 13.891], [0.963, 3.523, 8.19], [4.801, 7.576, 11.894], [9.128, 7.383, 9.324], [4.006, 3.04, 14.497], [2.217, 1.489, 11.184], [8.778, 0.682, 12.324], [3.596, 4.741, 9.135], [6.228, 7.355, 12.597], [2.074, 1.23, 12.734], [6.573, 4.87, 8.596], [2.074, 9.091, 7.681], [5.042, 10.016, 13.358], [5.37, 0.846, 11.178], [9.574, 1.937, 12.965], [8.207, 4.0, 14.105], [5.699, 0.871, 12.798], [6.244, 4.941, 6.989], [4.938, 7.596, 7.031], [1.471, 7.997, 8.676], [6.199, 8.6, 7.303], [1.042, 6.544, 6.152], [1.518, 5.007, 5.868], [0.704, 3.779, 6.588], [10.455, -0.079, 20.074], [5.34, 4.582, 20.701], [6.938, 5.811, 22.575], [10.438, 3.288, 22.385], [6.848, 5.135, 19.572], [8.688, 4.696, 22.867], [8.684, 8.575, 24.321], [8.49, 9.897, 20.559], [6.938, 3.287, 22.383], [5.777, 5.212, 17.753], [3.437, 5.81, 22.577], [7.308, 0.814, 12.983], [5.187, 4.697, 22.867], [1.686, -0.552, 22.853], [8.691, 6.136, 24.387], [1.841, 0.022, 20.74], [10.437, 0.568, 22.567], [1.282, -0.217, 15.834], [8.571, 5.631, 16.798], [2.85, -0.202, 18.074], [7.402, 8.828, 17.767], [5.185, 8.576, 24.325], [5.188, 6.135, 24.39], [7.464, 3.467, 18.49], [6.935, 8.539, 22.372], [5.186, 3.322, 24.336], [10.438, 5.814, 22.565], [5.185, 0.88, 24.382], [10.438, 8.542, 22.37], [6.938, 7.286, 23.958], [3.901, 5.415, 17.006], [5.079, 9.627, 20.772], [3.437, 8.537, 22.371], [8.258, 7.585, 16.285], [10.325, 3.721, 20.057], [1.667, 4.557, 20.754], [10.661, 5.692, 19.06], [1.686, 4.696, 22.866], [10.438, 7.284, 23.952], [1.688, 3.322, 24.338], [1.687, 0.88, 24.384], [4.543, 9.487, 15.808], [3.437, 7.285, 23.958], [3.436, 0.563, 22.566], [8.601, 4.55, 20.642], [5.505, 7.945, 14.624], [10.437, 2.03, 23.965], [6.937, 2.029, 23.964], [5.767, 0.053, 18.695], [3.564, 3.621, 20.292], [8.686, 3.322, 24.34], [3.402, 5.322, 19.064], [3.436, 3.286, 22.382], [6.988, 6.526, 14.912], [10.138, 7.98, 16.821], [5.186, -0.553, 22.851], [1.682, 6.135, 24.387], [6.937, 0.563, 22.569], [1.318, 8.936, 17.524], [6.147, -0.268, 16.785], [8.687, 0.88, 24.386], [3.709, 0.366, 19.833], [2.568, 2.268, 19.163], [6.894, 7.068, 19.724], [2.164, 6.943, 17.627], [1.686, 8.575, 24.324], [1.788, 6.521, 19.607], [8.687, -0.55, 22.852], [10.577, 0.077, 18.094], [1.021, 8.405, 19.47], [6.802, 8.977, 19.879], [3.437, 2.029, 23.961], [2.83, -0.316, 14.227], [8.208, 6.048, 12.834], [4.755, 1.991, 20.313], [7.114, 1.399, 16.277], [10.505, 4.495, 13.143], [7.192, 1.846, 20.297], [2.343, 4.124, 16.744], [4.756, 8.78, 10.858], [9.279, 0.341, 15.569], [9.828, 1.794, 20.144], [10.224, 7.128, 12.16], [3.163, 1.84, 15.255], [10.22, 2.836, 15.364], [7.092, 3.795, 16.371], [4.368, 6.804, 15.728], [1.909, 5.914, 13.107], [3.804, 7.671, 13.179], [1.663, 1.903, 17.175], [10.843, 5.301, 16.79], [7.13, 9.106, 15.313], [9.246, 7.749, 14.349], [10.597, 3.318, 18.068]]}, "run_times": ["melt and quench of 2 cells with the learned potential PET-MAD, 64 runs (166 atoms): 2,112 to 5,669 s each on 4 vCPUs (AMD EPYC, Intel Xeon).", "r²SCAN relaxation, 128 runs (166 atoms): 172 to 1,540 s each on 16 vCPUs (AMD EPYC, Intel Xeon).", "HSE06 single point, 4 runs (166 atoms): 456 to 964 s each on 16 vCPUs (AMD EPYC, Intel Xeon)."]}